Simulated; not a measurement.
{"formula": "VMoAs4", "space_group": "Cm", "property": "plasma frequency and Fermi velocity", "method": {"name": "r²SCAN", "program": "The DFT code and BoltzTraP2 26.3.1", "known_error": "In our tests on 28 metals, its plasma frequencies missed the measured ones by 13% in the median and were mostly too high, most of all in the magnets Fe and FeSn, at 1.7 and 2.6 times the measured."}, "notes": ["BoltzTraP2 interpolated the bands from 614 irreducible k-points. The sums over the Fermi surface are at 300 K, without spin–orbit coupling. The plasma frequency is Drude's, unscreened. All electrons are taken to have one mean free path λ, which isn't calculated. Correlations that make electrons heavier are left out.", "These are the figures of the magnetic order that is given, and can change much with that order.", "The remaining notes are on the crystal's structure and ground state.", "r²SCAN can give a metal moments that are too large, or that the real one lacks, and can choose the wrong order."], "structure": {"cell": {"a": 9.09, "b": 3.31, "c": 7.597, "beta": 119.64}, "sites": [["V", "2a", 0, 0, 0], ["Mo", "2a", 0.3126, 0, 0.3984], ["As", "2a", 0.013, 0, 0.6724], ["As", "2a", 0.3045, 0, 0.7371], ["As", "2a", 0.5581, 0, 0.2992], ["As", "2a", 0.7515, 0, 0.0933]], "relaxed_in": "r²SCAN", "starting_structure": "a calculated one from the Open Quantum Materials Database"}, "values": {"plasma_frequency_eV": 2.42, "rms_fermi_velocity_1e5_m_per_s": 3.74, "resistivity_times_mean_free_path_1e-16_ohm_m2": 32.9, "lowest_plasma_frequency_eV": 1.85, "highest_plasma_frequency_eV": 3.16, "resistivity_times_mean_free_path_along_best_axis_1e-16_ohm_m2": 21.0, "resistivity_times_mean_free_path_along_worst_axis_1e-16_ohm_m2": 53.7, "spin_polarisation_of_current_percent": 6}, "ground_state": {"method": "r²SCAN", "program": "dft", "energy_above_hull_meV_per_atom": 0, "magnetic_order": "ferromagnetic"}, "notes_on_the_results": {"notes": ["The plasma frequency is 3.16 eV normal to the ab plane, 2.04 along b and 1.85 along a, with a root mean square of 2.42.", "The resistivity times λ is 21.0 × 10⁻¹⁶ Ω m² at 2° from the normal to the ab plane, 40.2 along b and 53.7 at 2° from a, with a harmonic mean of 32.9.", "The mean plasma frequency is 1.76 eV for the majority spin and 1.66 eV for the minority spin, which add in squares. In these sums the two spins have 0.15 and 0.12 states per eV and atom, with root-mean-square velocities of 3.64 and 3.86 × 10⁵ m/s. With one relaxation time, the current's spin polarisation is 6%, in favour of the majority spin."]}, "run_times": {"this_property": ["r²SCAN single point with band energies, 3 runs (6 atoms, 1,152 k-points, spin-polarised): from 38 s (bands at 221 k-points) to 50 s (bands at 614 k-points) on 16 vCPUs (AMD EPYC), summing to 2.2 min.", "BoltzTraP2, band interpolation and Boltzmann transport, 2 runs (6 atoms, 6 bands): 4 s (221 irreducible k-points) and 5 s (614 irreducible k-points) on 4 vCPUs (AMD EPYC).", "Together these used 36 vCPU-minutes."]}}